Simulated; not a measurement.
{"material": "amorphous SiO₂/largely crystalline HfO₂ with an oxide layer of 50% La and 50% Sr", "family": "dipole layers between amorphous silica and largely crystalline hafnia", "design": {"dopant": "La", "codopant": "Sr", "share": 50}, "added_cations_1e14_per_cm2": {"La": 3.63, "Sr": 3.63}, "method": "Learned potentials made this structure. NEP89 quenched the two films, and PET-MAD relaxed them, and then, with every mass set to 25 u, melted the middle of the stack at 5000 K, held it at 3200 K for 4.5 ps, cooled it to 1400 K in 9 ps and then to 100 K, and relaxed it. r²SCAN at 500 eV (PAW, Γ point, dipole correction) then relaxed it for up to 12 steps, towards 0.12 eV/Å. Atoms tagged 0 stayed where the potentials put them, and those tagged 2 moved as one body. The undoped stacks' and crystalline oxides' values were calculated beforehand in the DFT code, with the same PAW files. A threshold shift is the vacuum step of a blank, which is the same stack with a layer of HfO₂, less this stack's.", "check_against_measurements": "This method missed its check: for six elements, differences between mean shifts were 0.32 V off, where 0.25 was allowed and predicting no change gives 0.44. That supports a large change's direction, and not its size. The other quantities are unchecked. Measured with Sr alone, in other stacks: the most negative of five caps of unknown dose (Kirsch et al., Applied Physics Letters, 2008), whose shifts were 0.25 to 0.6 V in size (Sivasubramani et al., VLSI Symposium 2007).", "limits": "There is no silicon channel, gate metal or fixed charge, and the layer was put at the interface by hand. The potentials have no explicit long-range electrostatics. PET-MAD's energies favour large dipoles more than r²SCAN's do, so it probably exaggerates differences between layers. The slab's free faces can set its gap. The melt's height is fixed by an assumed volume for each oxide, which the added thickness mostly repeats.", "note": "This is one small glass. Its step scatters from glass to glass by 0.6 to 1.2 V, depending on the layer, so only the mean of many is a prediction. A state's shares are as the DFT code divides it among the atoms, and another division would give other shares.", "zero_of_the_shifts": "The blank only adds HfO₂ to HfO₂, which should shift nothing, yet its vacuum step lies 0.26 ± 0.05 V from that of the stack with no layer, for an unknown cause. So the zero of these shifts is unsure by about that much, and those from the blank were mostly more negative than the measured ones.", "threshold_shift_of_all_cells_V": {"mean": -0.976, "standard_error": 0.083, "cells": 127, "mean_from_the_stack_with_no_layer": -0.716}, "left_out_of_the_mean_because": "the gap was under 0.2 eV", "r2SCAN": {"vacuum_step_hafnia_less_silica_eV": -1.242, "slab_gap_eV": 0.142, "highest_filled_state_shares": {"O": 0.82, "Si": 0.1, "Hf": 0.01, "Sr": 0.0, "La": 0.07}, "lowest_empty_state_shares": {"O": 0.91, "Si": 0.01, "Hf": 0.01, "Sr": 0.01, "La": 0.06}, "threshold_shift_V": 0.445, "largest_force_left_eV_per_angstrom": 0.241, "dopants": {"La": {"effective_coordination_number": 4.93, "oxygen_bond_angstrom": 2.387, "share_of_its_oxygens_on_Si": 0.56, "share_of_its_oxygens_on_Hf": 0.38}, "Sr": {"effective_coordination_number": 5.86, "oxygen_bond_angstrom": 2.574, "share_of_its_oxygens_on_Si": 0.48, "share_of_its_oxygens_on_Hf": 0.57}}, "Si_O_Si_bridges": 40, "oxygens_on_one_Si": 14, "O_O_bonds": 0}, "structure_from_the_learned_potentials": {"cell_angstrom": [10.5, 10.5, 29.0], "elements": "O Si O O Si O O O Si O O O Si Si O O Si O O Si Si Si O O O O O O O Si Si O O Si O Si Si O Si O O O O O O O Si O O Si O Si O Si O Si O O O Si O O O Si O O Si Si O O O O O O Hf O O Hf O Hf O Hf O O Hf O O O O O O Hf O O Hf Hf O O Hf O Hf O O O O O O Hf Hf Hf O Hf O Hf Hf O Hf O O O O Hf O O O Hf Hf O O Hf O O O Hf O O Hf O O O Hf O O O Sr O O Sr La O O O La Sr O O Sr O La La O O", "tags": "111010011110011110000000011011011100110100001000111110100110100100001011222122221211212122112121111122112111112221121122112212211222121112221221111111111111111111", "positions_angstrom": [[2.989, 1.062, 9.464], [0.55, 8.64, 10.871], [5.96, 6.136, 8.962], [5.727, 4.44, 7.169], [7.471, 2.949, 17.25], [9.86, 3.636, 5.77], [4.069, 10.345, 7.508], [7.397, 7.978, 10.288], [4.977, 6.799, 16.775], [6.97, 3.892, 9.57], [5.707, 7.9, 12.402], [3.89, 1.062, 5.166], [5.192, 7.603, 5.954], [6.027, 1.174, 10.906], [1.142, 4.912, 9.881], [4.694, 8.019, 9.886], [1.768, 6.217, 9.132], [2.062, 2.992, 5.518], [9.553, 6.292, 5.928], [6.739, 4.906, 8.327], [4.602, 10.347, 5.963], [10.162, 10.208, 6.396], [0.714, 2.523, 7.706], [4.682, 3.587, 5.082], [3.867, 2.398, 7.424], [0.303, 8.223, 12.42], [8.841, 9.724, 18.792], [0.279, 1.008, 5.598], [8.871, 2.234, 8.793], [8.469, 8.611, 9.25], [3.622, 2.554, 5.805], [1.236, 7.514, 9.95], [5.205, 1.87, 12.057], [5.917, 8.422, 10.918], [6.201, 0.14, 6.13], [4.479, 6.776, 8.797], [10.4, 6.787, 13.234], [0.543, 1.471, 10.142], [4.22, 1.172, 8.45], [1.147, 3.679, 12.273], [7.399, 4.626, 5.194], [4.439, 8.884, 5.256], [8.222, 4.952, 7.641], [5.248, 6.187, 5.159], [5.536, 1.399, 9.328], [1.017, 6.368, 7.635], [5.783, 4.693, 5.577], [9.318, 7.638, 8.263], [10.146, 5.841, 11.925], [0.265, 4.496, 11.265], [3.0, 2.91, 14.558], [1.962, 0.855, 10.681], [1.673, 9.781, 10.94], [8.778, 4.847, 6.094], [2.509, 1.449, 12.021], [7.301, 9.563, 6.633], [8.658, 9.953, 5.854], [7.562, 1.758, 10.976], [6.4, 6.892, 16.043], [10.303, 7.266, 7.019], [6.132, 10.051, 11.056], [10.142, 0.188, 7.95], [4.367, 7.405, 7.324], [8.201, 2.948, 10.086], [7.586, 9.566, 8.236], [0.325, 8.695, 6.365], [10.347, 1.604, 8.717], [0.586, 2.57, 6.09], [9.358, 3.758, 10.823], [6.732, 8.081, 6.231], [9.613, 9.193, 10.284], [8.221, 4.293, 17.77], [8.751, 9.467, 21.904], [5.252, 6.745, 22.103], [1.753, 8.219, 23.489], [4.778, 8.128, 17.727], [3.494, 1.823, 23.913], [10.498, 0.382, 22.383], [5.245, 4.215, 21.907], [10.499, 5.631, 22.39], [8.313, 1.563, 17.632], [5.254, 8.218, 23.494], [1.246, 7.024, 17.422], [4.798, 5.484, 17.709], [7.0, 0.381, 22.39], [3.699, 0.2, 20.331], [6.998, 1.82, 23.918], [8.905, 7.232, 18.165], [0.002, 9.514, 23.856], [1.75, 6.744, 22.101], [1.632, 9.691, 17.619], [8.619, 8.089, 19.898], [1.748, 1.495, 22.097], [6.674, 8.109, 19.891], [8.746, 2.967, 23.494], [1.783, 10.046, 19.627], [2.985, 8.25, 19.647], [4.039, 3.044, 19.784], [9.03, 1.094, 15.399], [3.502, 5.723, 20.267], [1.746, 2.966, 23.49], [7.005, 9.514, 23.866], [2.244, 9.315, 14.639], [7.282, 0.245, 14.791], [3.501, 7.074, 23.913], [7.409, 2.767, 19.906], [1.898, 1.469, 18.923], [5.54, 1.642, 19.52], [10.332, 8.535, 17.495], [5.064, 4.766, 19.535], [10.498, 1.82, 23.914], [3.5, 5.631, 22.388], [8.751, 6.745, 22.102], [3.151, 9.068, 16.326], [8.801, 1.163, 19.602], [8.749, 1.498, 22.101], [1.72, 3.129, 19.793], [0.386, 8.305, 19.601], [3.504, 9.517, 23.864], [0.003, 7.072, 23.917], [0.123, 2.364, 15.588], [1.643, 6.593, 19.306], [5.257, 9.465, 21.908], [5.25, 1.494, 22.104], [6.95, 5.406, 20.243], [8.753, 8.218, 23.491], [6.999, 5.63, 22.391], [10.353, 5.706, 20.256], [1.734, 4.594, 18.542], [3.499, 0.381, 22.387], [6.989, 4.263, 23.868], [1.756, 9.466, 21.903], [5.931, 2.804, 17.828], [5.246, 2.969, 23.492], [7.015, 0.406, 20.368], [0.024, 0.356, 20.371], [4.906, 8.994, 19.683], [8.74, 4.217, 21.91], [7.003, 7.071, 23.918], [1.746, 4.216, 21.907], [8.718, 4.416, 19.702], [10.491, 4.263, 23.864], [3.495, 4.266, 23.865], [10.107, 2.903, 19.76], [1.476, 4.454, 15.868], [9.506, 9.748, 16.171], [1.124, 6.33, 14.152], [6.837, 9.394, 16.752], [3.328, 7.497, 13.247], [5.377, 0.011, 18.462], [7.553, 2.929, 15.627], [8.965, 7.038, 13.929], [7.284, 5.312, 14.604], [8.243, 9.354, 13.037], [5.608, 4.415, 13.802], [4.49, 10.321, 15.869], [5.414, 1.844, 14.681], [3.791, 7.11, 15.673], [1.514, 1.138, 14.118], [3.582, 3.724, 12.462], [3.28, 5.914, 11.913], [9.796, 0.593, 13.668]]}, "structure_after_r2SCAN": {"cell_angstrom": [10.5, 10.5, 29.0], "elements": "O Si O O Si O O O Si O O O Si Si O O Si O O Si Si Si O O O O O O O Si Si O O Si O Si Si O Si O O O O O O O Si O O Si O Si O Si O Si O O O Si O O O Si O O Si Si O O O O O O Hf O O Hf O Hf O Hf O O Hf O O O O O O Hf O O Hf Hf O O Hf O Hf O O O O O O Hf Hf Hf O Hf O Hf Hf O Hf O O O O Hf O O O Hf Hf O O Hf O O O Hf O O Hf O O O Hf O O O Sr O O Sr La O O O La Sr O O Sr O La La O O", "tags": "111010011110011110000000011011011100110100001000111110100110100100001011222122221211212122112121111122112111112221121122112212211222121112221221111111111111111111", "positions_angstrom": [[3.014, 1.217, 9.494], [0.605, 8.759, 10.691], [5.946, 6.107, 9.016], [5.727, 4.44, 7.169], [7.539, 3.795, 16.522], [9.86, 3.636, 5.77], [4.069, 10.345, 7.508], [7.443, 8.043, 10.302], [5.057, 7.415, 16.248], [6.944, 3.865, 9.566], [5.727, 7.716, 12.295], [3.89, 1.062, 5.166], [5.192, 7.603, 5.954], [5.995, 1.196, 10.882], [1.077, 4.979, 9.879], [4.738, 8.084, 9.83], [1.795, 6.246, 9.113], [2.062, 2.992, 5.518], [9.553, 6.292, 5.928], [6.739, 4.906, 8.327], [4.602, 10.347, 5.963], [10.162, 10.208, 6.396], [0.714, 2.523, 7.706], [4.682, 3.587, 5.082], [3.867, 2.398, 7.424], [0.386, 8.368, 12.245], [8.886, 10.629, 18.243], [0.279, 1.008, 5.598], [8.873, 2.238, 8.793], [8.492, 8.641, 9.216], [3.622, 2.554, 5.805], [1.248, 7.615, 9.807], [5.171, 2.073, 11.894], [5.941, 8.444, 10.885], [6.201, 0.14, 6.13], [4.479, 6.776, 8.797], [10.312, 7.023, 13.046], [0.524, 1.501, 10.154], [4.22, 1.172, 8.45], [1.06, 3.883, 12.287], [7.399, 4.626, 5.194], [4.439, 8.884, 5.256], [8.222, 4.952, 7.641], [5.248, 6.187, 5.159], [5.576, 1.308, 9.287], [1.017, 6.368, 7.635], [5.783, 4.693, 5.577], [9.318, 7.638, 8.263], [9.973, 5.984, 11.831], [0.154, 4.619, 11.237], [3.098, 3.34, 14.29], [1.966, 0.946, 10.673], [1.774, 9.847, 10.811], [8.778, 4.847, 6.094], [2.481, 1.559, 12.014], [7.301, 9.563, 6.633], [8.658, 9.953, 5.854], [7.571, 1.703, 10.958], [6.39, 7.542, 15.368], [10.303, 7.266, 7.019], [6.058, 10.069, 11.188], [10.142, 0.188, 7.95], [4.367, 7.405, 7.324], [8.184, 2.931, 10.073], [7.586, 9.566, 8.236], [0.325, 8.695, 6.365], [10.347, 1.604, 8.717], [0.586, 2.57, 6.09], [9.284, 3.807, 10.836], [6.732, 8.081, 6.231], [9.642, 9.306, 10.195], [8.216, 5.157, 17.077], [8.753, 10.48, 21.286], [5.253, 7.757, 21.485], [1.754, 9.231, 22.87], [4.88, 8.799, 17.138], [3.495, 2.835, 23.294], [10.5, 1.394, 21.764], [5.246, 5.227, 21.288], [10.5, 6.643, 21.771], [8.398, 2.453, 17.018], [5.255, 9.23, 22.875], [1.339, 7.993, 16.936], [5.026, 6.144, 17.226], [7.001, 1.393, 21.772], [3.729, 1.168, 19.678], [6.999, 2.832, 23.3], [8.869, 8.113, 17.663], [0.003, 10.526, 23.238], [1.751, 7.756, 21.483], [1.498, 10.642, 17.026], [8.661, 8.994, 19.419], [1.75, 2.507, 21.478], [6.721, 9.111, 19.31], [8.747, 3.979, 22.875], [1.782, 11.053, 18.993], [2.999, 9.26, 18.829], [4.124, 3.965, 19.142], [9.02, 1.874, 14.857], [3.53, 6.748, 19.67], [1.748, 3.979, 22.872], [7.006, 10.526, 23.248], [1.989, 9.486, 14.431], [7.28, 0.852, 14.406], [3.503, 8.087, 23.294], [7.291, 3.787, 19.171], [1.926, 2.475, 18.266], [5.534, 2.553, 18.718], [10.308, 9.41, 16.989], [5.114, 5.691, 19.12], [10.5, 2.832, 23.296], [3.501, 6.644, 21.769], [8.752, 7.757, 21.484], [2.974, 9.414, 16.138], [8.784, 2.1, 18.981], [8.75, 2.51, 21.482], [1.623, 4.038, 19.272], [0.4, 9.24, 19.098], [3.505, 10.529, 23.246], [0.004, 8.084, 23.299], [0.22, 2.848, 15.327], [1.653, 7.522, 18.839], [5.258, 10.477, 21.289], [5.251, 2.506, 21.486], [7.016, 6.444, 19.656], [8.754, 9.23, 22.872], [7.0, 6.642, 21.773], [10.323, 6.696, 19.66], [1.726, 5.534, 18.068], [3.5, 1.393, 21.768], [6.991, 5.275, 23.249], [1.757, 10.478, 21.285], [5.989, 3.436, 16.918], [5.247, 3.981, 22.874], [6.973, 1.401, 19.714], [0.047, 1.383, 19.744], [4.94, 9.951, 19.095], [8.742, 5.229, 21.291], [7.005, 8.083, 23.3], [1.748, 5.228, 21.289], [8.673, 5.406, 19.009], [10.493, 5.275, 23.245], [3.496, 5.278, 23.246], [10.049, 3.88, 19.151], [1.572, 4.886, 15.581], [9.455, 10.442, 15.584], [1.039, 6.573, 13.96], [7.058, 9.882, 16.363], [3.057, 7.7, 12.974], [5.401, 0.804, 17.736], [7.7, 3.713, 14.894], [8.902, 7.464, 13.675], [6.905, 6.049, 13.713], [8.48, 9.886, 12.799], [5.029, 4.811, 13.607], [3.84, 10.977, 15.314], [5.366, 2.353, 14.504], [3.712, 7.538, 15.32], [1.691, 1.452, 14.189], [3.411, 3.913, 11.971], [3.088, 6.153, 11.543], [9.942, 1.205, 13.273]]}, "run_times": ["melt and quench of 2 cells with the learned potential PET-MAD, 64 runs (162 atoms): 2,197 to 5,242 s each on 4 vCPUs (AMD EPYC, Intel Xeon).", "r²SCAN relaxation, 128 runs (162 atoms): 117 to 1,333 s each on 16 vCPUs (AMD EPYC, Intel Xeon).", "HSE06 single point, 4 runs (162 atoms): 443 to 691 s each on 16 vCPUs (AMD EPYC)."]}